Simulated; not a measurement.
{"formula": "SrMgSnSe4", "space_group": "Fdd2", "property": "relaxed structure and ground state", "method": {"name": "RPBE", "program": "dft", "in_general": "The crystal is relaxed with density functional theory in a plane-wave PAW code, using RPBE, a GGA functional, with spin. DFT starts from a learned potential's guess (PET-MAD or PET-OMat) where that lies near the starting structure, and from the starting structure too where the guess goes far. A few collinear magnetic orders are tried wherever a moment survives, and the relaxation keeps the starting symmetry unless such an order lowers it. All this is at 0 K, for perfectly ordered crystals, without zero-point energy, spin–orbit coupling, a Hubbard U or long-range dispersion forces."}, "structure": {"cell": {"a": 22.525, "b": 22.793, "c": 13.734}, "sites": [["Sr", "8a", 0, 0, 0], ["Sr", "8a", 0, 0, 0.4951], ["Sr", "16b", 0.0028, 0.2473, 0.9967], ["Mg", "16b", 0.0735, 0.3744, 0.2815], ["Mg", "16b", 0.1117, 0.3764, 0.7488], ["Sn", "16b", 0.0698, 0.1249, 0.206], ["Sn", "16b", 0.1138, 0.1249, 0.7451], ["Se", "16b", 0.0304, 0.1235, 0.8722], ["Se", "16b", 0.0308, 0.3759, 0.6148], ["Se", "16b", 0.04, 0.3743, 0.0996], ["Se", "16b", 0.0414, 0.1267, 0.3874], ["Se", "16b", 0.1233, 0.2125, 0.6268], ["Se", "16b", 0.1236, 0.0389, 0.6233], ["Se", "16b", 0.1241, 0.0371, 0.1271], ["Se", "16b", 0.1238, 0.2119, 0.1241]], "relaxed_in": "RPBE", "starting_structure": "a measured one from the Crystallography Open Database", "before_relaxation": {"space_group": "Fdd2", "cell": {"a": 21.76, "b": 21.858, "c": 13.406}, "sites": [["Sr", "8a", 0, 0, 0], ["Sr", "8a", 0, 0, 0.4958], ["Sr", "16b", 0.002, 0.2473, 0.9963], ["Mg", "16b", 0.0738, 0.3746, 0.2809], ["Mg", "16b", 0.1118, 0.3765, 0.7493], ["Sn", "16b", 0.0693, 0.1251, 0.2063], ["Sn", "16b", 0.1148, 0.1246, 0.7467], ["Se", "16b", 0.0317, 0.1232, 0.875], ["Se", "16b", 0.0323, 0.3758, 0.614], ["Se", "16b", 0.0377, 0.3743, 0.1014], ["Se", "16b", 0.0395, 0.1267, 0.3861], ["Se", "16b", 0.1225, 0.2146, 0.6289], ["Se", "16b", 0.1234, 0.037, 0.6249], ["Se", "16b", 0.1241, 0.0352, 0.1288], ["Se", "16b", 0.1236, 0.2144, 0.1262]]}}, "values": {"volume_Å3_per_atom": 31.48, "density_g_per_cm3": 4.12, "formation_energy_eV_per_atom": -1.06, "band_gap_eV": 1.89, "least_direct_gap_eV": 1.89, "magnetic_order": "none"}, "measured": ["Measured at an unlisted temperature: a = 21.760 Å, b = 21.858 Å and c = 13.406 Å (Assoud et al., Chemistry of Materials, 2004; COD 4000405). The relaxed volume is 10.6% larger. In the measured cell, the relaxed fractional coordinates put every atom within 0.06 Å of its measured place."], "notes_on_the_results": {"notes": ["Relaxed SrMgSnSe₄: space group Fdd2, 56 atoms in the primitive cell, 31.48 Å³ per atom, 4.12 g/cm³", "Neighbours: Sr1, Sr2 and Sr3 have 8 Se at 3.31 to 3.48 Å. Mg1 and Mg2 have 4 Se at 2.59 to 2.67 Å [MgSe₄, with angles of 96 to 127°]. Sn1 and Sn2 have 4 Se at 2.57 to 2.60 Å [SnSe₄, with angles of 100 to 122°]. Se1, Se2, Se3, Se4, Se5, Se6, Se7 and Se8 have 1 Sn at 2.57 to 2.60 Å, 1 Mg at 2.59 to 2.67 Å and 2 Sr at 3.31 to 3.48 Å. The shortest Mg–Sn distance is 3.39 Å.", "Formation energy: −1.060 eV per atom, from fcc Sr (space group Fm-3m, ferromagnetic in RPBE, unlike the real metal), hcp Mg (space group P6_3/mmc), grey Sn (space group Fd-3m) and trigonal Se (space group P3_121).", "Magnetism: no moments survive from a start with parallel spins.", "Band gap (RPBE): 1.89 eV, direct, at Γ."]}, "run_times": {"this_calculation": ["The learned potential PET-MAD, first guess at the structure, which DFT may not use (56 atoms): 12 s on 4 vCPUs (Intel Xeon).", "RPBE single point, 2 runs (56 atoms): 48 s (3×3×3 k-mesh) and 53 s (9 k-points, spin-polarised) on 16 vCPUs.", "RPBE relaxation (56 atoms, 9 k-points, 6 steps): 64 s on 16 vCPUs (Intel Xeon).", "RPBE single point with band energies, 2 runs (56 atoms, 9 k-points): 71 s (bands at 12 k-points) and 72 s (bands at 14 k-points) on 16 vCPUs.", "Together these used 83 vCPU-minutes."]}}